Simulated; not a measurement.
{"film": "amorphous In–Ga–Zn oxide (In:Ga:Zn = 1:3:2)", "defect": "one added H", "method": "Plane-wave PAW DFT in VASP 6.6.1, with the potentials In_d, Ga_d_GW, Zn, O and H, at 450 eV, in a periodic amorphous cell of about 72 metal atoms, made self-consistent at the one k-point (¼, ¼, ¼). Each run begins with a rough one in PBEsol, which in a charged cell gives a BRMIX warning, as it starts from neutral atoms. Every run is a single point at a structure that r²SCAN relaxed in our DFT code, in a cell that a learned potential had quenched. A defect's structure is a minimum from a search about one site. It needn't be the lowest there, nor its charge the stable one. The cell has one defect for about 100 O, and a uniform background cancels any charge. Its O are matched to the perfect film's by the least movement, which also names any vacant site, and a distance from the defect is from the nearest of that site and its H. r²SCAN and LAK are meta-GGAs, and HSE06 is a screened hybrid. A quadrupole coupling, as NMR sees it, is C_Q = eQV_zz/h, where V_zz is the largest principal value in size of the electric field gradient at the nucleus, with the atoms at rest and no spin. η is that tensor's asymmetry, from 0 to 1, and near 1 the sign of C_Q means little. Q is 2.85783 for ²H, −25.58 for ¹⁷O, 772 for ¹¹⁵In, 107 for ⁷¹Ga and 122 for ⁶⁷Zn, in mb (Pyykkö, Mol. Phys. 116, 1328, 2018), the last good to 8%. The cores are frozen, so their polarisation is left out. The atoms described are any H, any hydroxyl's O, the nearest metal to any H on metal and, where electrons are trapped, the nearby metal or pair of metals whose spheres gain most s electrons in r²SCAN. Beside an H, those must also match the metals that hold the electrons in our DFT code. If that leaves no O or no metal, the most changed one is added, which is that within 4 Å whose 1s level the defect moves most, up or down. In, Ga and Zn count as bonded to O within 2.65, 2.35 and 2.5 Å, and to H within 2.45, 2.2 and 2.25, and H to O within 1.3.", "film's_making": "The film is modelled by 8 cubic, periodic and stoichiometric cells of 168 atoms, with no surface and no hydrogen of their own. A learned potential cooled each from a melt, at 10 K/ps from 1,900 to 700 K, at no pressure. r²SCAN relaxed the cells to zero pressure, though a cube keeps a shear stress of about 1 GPa, and aged them: it put a vacancy (neutral, and +2) or a proton at each O, or a hydride beside each metal atom, relaxed, undid that and relaxed again, and kept any form that was over 0.04 eV lower with no O–O or metal–metal bond. A wider search can still find lower ones. A sputtered or ALD film isn't made so, and its structure may differ.", "known_errors": "Against PySCF's r²SCAN with all electrons in 11 small molecules, the gradients at In, Ga and Zn were on average 10 to 12% too small with the usual potentials, and 2 to 4% with semicore ones, which free the next s and p shells. With either they were about 4% too small at O, and 3% too large at H. In four cells of amorphous InGaZnO₄, semicore potentials raised In's by 10%, Ga's by 9% and Zn's by 4%. No value here is corrected for that. In five defects' cells with the usual potentials, a cutoff of 600 eV or four k-points moved an element's in r²SCAN by under 1% on average. No larger cell was tried, and no second code has repeated a film.", "lab_check": "Against seven measured couplings of Zn, Ga and O in crystalline oxides and hydroxides, r²SCAN's median miss was 20%, which misses our bar of 15%, LAK's 20% and HSE06's 18%. r²SCAN's were 20 to 26% too small at three Ga, 43% at the one Zn, and up to 17% too large at three O. With semicore potentials, which we tried afterwards, its median miss was 18%. We found none at In or H, or in a film.", "series": "Quadrupole couplings: added H atoms in amorphous In–Ga–Zn oxide (In:Ga:Zn = 1:3:2)", "cell": {"name": "cell 8, site 94", "atoms_with_no_defect": "In12 Ga36 Zn24 O96", "side_Å": 12.84, "film's_density_g/cm³": 5.48}, "charge": "−1", "hydrogen_is": "a hydroxyl", "atoms_within_4_Å_of_the_defect_or_described_below,_by_their_numbers_in_this_cell,_xyz_in_Å": "H 168: 0.00 0.00 0.00; O 107: -0.82 0.54 0.01; O 158: 1.43 -1.08 0.76; Ga 43: -1.89 -0.81 1.11; Zn 55: 1.14 1.70 -1.32; O 79: -1.26 -2.28 0.15; O 85: 1.74 1.98 0.60; Zn 56: -1.82 1.02 -1.78; In 5: -0.28 2.52 1.14; Ga 22: 0.43 -2.64 0.91; Zn 66: 1.91 0.58 2.00; O 163: 2.40 0.19 -1.66; O 166: 0.14 1.28 2.76; O 115: -0.15 1.22 -2.80; Ga 21: 2.90 -1.04 -0.40; O 82: -0.39 3.28 -0.87; O 94: -3.50 -0.24 0.49; In 7: -0.89 -0.59 3.46; Zn 52: -2.06 -2.48 -1.72; Zn 68: -0.08 -0.74 -3.67; O 125: -2.77 -0.52 -2.48; O 127: -0.03 -2.77 2.73; O 92: -2.48 2.86 1.16", "about_this_form": ["A wider search in r²SCAN has since found a lower form at this site and charge.", "Its H is bonded as at charge +1, and metals nearby trap the two further electrons. Except in Ga-rich films with no In, such forms nearly always lie over their site's form at +1 in HSE06, even with the Fermi level at the conduction edge.", "The film doesn't go back once this defect is undone, so its changes include a lasting rearrangement."], "nuclei": [{"nucleus": "²H of atom 168", "is": "a hydroxyl's H", "neighbours_(and_how_many_O_each_metal_has)": "nearest O at 0.983 and 1.94 Å; its O has Ga at 2.05 Å (3 O), Zn at 2.11 Å (4 O), In at 2.34 Å (6 O)", "C_Q_MHz": {"r²SCAN": 0.24, "LAK": 0.239, "HSE06": 0.242}, "η": {"r²SCAN": 0.07, "LAK": 0.08, "HSE06": 0.07}}, {"nucleus": "¹⁷O of atom 107", "is": "a hydroxyl's O", "neighbours_(and_how_many_O_each_metal_has)": "Ga at 2.05 Å (3 O), Zn at 2.11 Å (4 O), In at 2.34 Å (6 O); H at 0.983 Å", "from_the_defect_Å": 0.98, "in_the_perfect_film": "Ga at 1.86 Å (4 O), Zn at 1.94 Å (4 O), Zn at 2.02 Å (5 O), In at 2.26 Å (6 O)", "moved_from_there_Å": 0.82, "in_the_perfect_film_in_r²SCAN": {"C_Q_MHz": -2.57, "η": 0.63}, "C_Q_MHz": {"r²SCAN": -5.79, "LAK": -6.13, "HSE06": -5.78}, "η": {"r²SCAN": 0.4, "LAK": 0.34, "HSE06": 0.41}}, {"nucleus": "⁷¹Ga of atom 43", "is": "a metal with a share of the trapped electrons", "neighbours": "O at 1.82, 1.86 and 2.05 Å; nearest metal In at 2.57 Å", "from_the_defect_Å": 2.34, "in_the_perfect_film": "O at 1.82, 1.84, 1.84 and 1.86 Å; nearest metal Ga at 2.94 Å", "moved_from_there_Å": 1.0, "s_electrons_gained_in_r²SCAN": 0.11, "in_the_perfect_film_in_r²SCAN": {"C_Q_MHz": 13.4, "η": 0.9}, "C_Q_MHz": {"r²SCAN": 33.4, "LAK": 34.8, "HSE06": 34.5}, "η": {"r²SCAN": 0.47, "LAK": 0.54, "HSE06": 0.47}}, {"nucleus": "¹¹⁵In of atom 7", "is": "a metal with a share of the trapped electrons", "neighbours": "O at 2.23, 2.24, 2.25, 2.25 and 2.46 Å; nearest metal Ga at 2.57 Å", "from_the_defect_Å": 3.62, "in_the_perfect_film": "O at 2.05, 2.09, 2.13, 2.15 and 2.15 Å; nearest metal Ga at 2.92 Å", "moved_from_there_Å": 0.37, "s_electrons_gained_in_r²SCAN": 0.1, "in_the_perfect_film_in_r²SCAN": {"C_Q_MHz": 285, "η": 0.41}, "C_Q_MHz": {"r²SCAN": -337, "LAK": -348, "HSE06": -357}, "η": {"r²SCAN": 0.81, "LAK": 0.76, "HSE06": 0.79}}], "other_atoms_within_4_Å": {"columns": "the atom (and its neighbours), its distance from the defect in Å, C_Q in MHz in the perfect film in r²SCAN, the same here in r²SCAN, LAK and HSE06, and η here in r²SCAN", "rows": ["O 158 (Ga2Zn) 1.94 5.12 4.19 3.84 4.38 0.28", "Zn 55 (4 O) 2.43 -18.5 39.5 40.5 39.6 0.28", "O 79 (Ga2Zn) 2.61 5.57 4.39 4.06 4.55 0.20", "O 85 (InZn3, was InZn2) 2.70 5.43 -1.83 -1.79 -1.91 0.73", "Zn 56 (4 O, was 5 O) 2.74 13.7 19.2 19.7 19.8 0.85", "In 5 (6 O) 2.78 -195 213 210 224 0.62", "Ga 22 (4 O) 2.82 10.6 -10.0 -10.0 -10.5 0.82", "Zn 66 (4 O) 2.82 34.0 -20.8 -21.1 -21.4 0.63", "O 163 (Ga2Zn) 2.93 5.40 5.06 4.62 5.30 0.47", "O 166 (In2Zn2, was In2Ga) 3.05 5.16 -3.74 -3.59 3.89 1.00", "O 115 (GaZn3) 3.06 -3.08 2.21 2.16 2.20 0.77", "Ga 21 (4 O) 3.10 15.9 11.5 11.5 12.0 0.84", "O 82 (In2GaZn) 3.42 2.96 3.03 2.87 3.21 0.53", "O 94 (InGa2) 3.54 4.27 4.44 4.21 4.60 0.29", "Zn 52 (5 O, was 4 O) 3.65 -22.7 -25.7 -26.2 -26.7 0.71", "Zn 68 (4 O) 3.74 24.8 19.5 19.8 19.9 0.90", "O 125 (In2Zn2) 3.75 -1.64 1.76 1.67 -1.86 0.99", "O 127 (In2GaZn, was In2Ga) 3.89 4.82 4.46 4.25 4.70 0.55", "O 92 (In2Ga2) 3.96 3.73 3.48 3.35 3.55 0.57"]}, "run_times": ["r²SCAN ground state, with core levels and field gradients, in VASP, 2 runs (168 to 169 atoms): 708 to 898 s each on 16 vCPUs (AMD EPYC, Intel Xeon).", "LAK ground state, with core levels and field gradients, in VASP (169 atoms): 832 s on 16 vCPUs (Intel Xeon).", "HSE06 ground state, with core levels and field gradients, in VASP (169 atoms): 3,332 s on 16 vCPUs (Intel Xeon)."]}